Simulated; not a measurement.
{"formula": "SiC", "space_group": "P6_3mc", "property": "a dopant's or impurity's charge states, levels and formation energy", "of": {"defect": "Pd on Si's site", "site": ["Si", "2b", "1/3", "2/3", 0.2501]}, "series": ["Guests on Si's site in SiC (P6_3mc)", "Pd on Si's site in different crystals"], "results": {"r²SCAN": {"method": {"name": "r²SCAN supercell at one k-point, searched from several starting structures in PBEsol, corrected for its size, and set against HSE06's band edges, with the energies of the states that are stable or nearly so from a larger supercell of 184 atoms", "program": "VASP 6.6.1 for the supercells and the alignment of the band edges, and our DFT code for the host's permittivities, gap in HSE06 and competing phases, with our own scripts for the search, the relaxations and the size correction", "known_error": "As it's run here, against 33 measured levels of 4d and 5d metals on a site (21 in Si or Ge), this method was 0.18 eV off on average, or 14% of the gap (35% at worst), and mostly too high, where guessing mid-gap is 26% off. Any that it didn't find in the gap (5) count as at its edge. That passed our mark. The tests of the method as it's run here weren't blind: the calculation, and our rules for which values count, were refined after results on those cases had been seen, though nothing was fitted to them. Formation energies were checked only for 8 interstitial 3d metals in Si, and were 0.43 eV (16%) from measured ones on average, and mostly too low.", "formation_energies": "They are VASP's, all shifted by under 0.01 eV, which is our DFT code's difference from it on single points at a charge of 0, each with its own elements. That is because VASP's PAW files here are lighter."}, "values": {"host_band_gap_in_HSE06_eV": 3.14, "stable_charges": [2, 1, 0, -1, -2], "transition_levels": [{"charges": "+2/+1", "above_valence_band_eV": 0.62, "below_conduction_band_eV": 2.51}, {"charges": "+1/0", "above_valence_band_eV": 1.17, "below_conduction_band_eV": 1.96}, {"charges": "0/-1", "above_valence_band_eV": 1.7, "below_conduction_band_eV": 1.44}, {"charges": "-1/-2", "above_valence_band_eV": 2.75, "below_conduction_band_eV": 0.39}], "formation_energy_with_fermi_level_at_valence_band_top_eV": {"+2": 3.92, "+1": 4.55, "0": 5.72, "-1": 7.42, "-2": 10.17, "-3": 13.49, "-4": 17.43}, "formation_energy_with_fermi_level_in_mid_gap_eV": 5.72, "growth_for_these_energies": {"favours_the_defect": "most", "chemical_potentials_from_elements_at_0_K_eV": {"Pd": -0.73, "Si": -0.59}, "in_equilibrium_with": ["elemental C", "solid Pd₂Si from the Materials Project"]}, "unpaired_electrons": {"+2": 0, "+1": 1, "0": 2, "-1": 3, "-2": 2}, "capture_of_a_carrier": {"charge_before": -1, "captures": "hole", "zero_phonon_line_eV": 1.7, "relaxation_energy_eV": 0.24, "mean_phonon_energy_meV": 81, "huang_rhys_factor": 3.0, "classical_barrier_to_nonradiative_capture_eV": 2.16, "emission_peak_if_radiative_eV": 1.45, "emission_width_at_300_K_eV": 0.35}}, "bader_charges": {"method": "Bader's partition of r²SCAN's density in our DFT code, on VASP's structures and spins, in units of e. They are usually much smaller than formal charges.", "by_the_cell's_charge": {"+2": {"guest": 0.51, "atom_that_it_replaces": 2.88, "nearest_neighbours": [{"element": "C", "count": 4, "mean_charge": -2.09, "in_the_perfect_crystal": -2.89}]}, "+1": {"guest": 0.47, "atom_that_it_replaces": 2.88, "nearest_neighbours": [{"element": "C", "count": 4, "mean_charge": -2.21, "in_the_perfect_crystal": -2.89}]}, "0": {"guest": 0.41, "atom_that_it_replaces": 2.88, "nearest_neighbours": [{"element": "C", "count": 4, "mean_charge": -2.34, "in_the_perfect_crystal": -2.89}]}, "−1": {"guest": 0.35, "atom_that_it_replaces": 2.88, "nearest_neighbours": [{"element": "C", "count": 4, "mean_charge": -2.46, "in_the_perfect_crystal": -2.89}]}, "−2": {"guest": 0.25, "atom_that_it_replaces": 2.88, "nearest_neighbours": [{"element": "C", "count": 4, "mean_charge": -2.58, "in_the_perfect_crystal": -2.89}]}}}, "second_code": {"method": "Our DFT code repeated the stable states in r²SCAN as single points on VASP's structures and spins, with its own PAW files and its own energies of the elements. It then searched each for a lower electronic state, with the spin free and the atoms held. The structures, the band edges, any change in a larger supercell and any hydrogen-like estimate are taken from the first calculation, so those aren't checked.", "levels_above_valence_band": {"(+2/+1)": {"VASP_eV": 0.62, "dft_eV": 0.63, "difference_as_percent_of_the_gap": 0.2}, "(+1/0)": {"VASP_eV": 1.17, "dft_eV": 1.17, "difference_as_percent_of_the_gap": -0.1}, "(0/−1)": {"VASP_eV": 1.7, "dft_eV": 1.69, "difference_as_percent_of_the_gap": -0.2}, "(−1/−2)": {"VASP_eV": 2.75, "dft_eV": 2.73, "difference_as_percent_of_the_gap": -0.5}}, "formation_energy_from_the_elements_in_mid_gap": {"VASP_eV": 5.58, "dft_eV": 5.58, "difference_as_percent": 0.0}, "search_by_charge": {"+2": "It found no state more than 0.05 eV lower.", "+1": "It found no state more than 0.05 eV lower.", "0": "It found no state more than 0.05 eV lower.", "−1": "It found no state more than 0.05 eV lower.", "−2": "It found no state more than 0.05 eV lower."}}, "g0w0": {"method": "Our DFT code ran G₀W₀ from r²SCAN, without spin–orbit coupling, on the host's own cell, with a k-mesh of 6×6×2, and on the defect's closed shells, with the supercell's 96 sites and one k-point. A closed shell's quasiparticle gives the level with the atoms held, and our own code corrects that for the cell's size, taking its charge as a point. VASP's energy of the relaxation that follows is added where an electron leaves, and subtracted where one arrives. A level that takes several electrons at once is the mean of its steps. These levels weren't converged in the cell's size or checked against measurements, and a d or f level can depend strongly on the functional from which G₀W₀ starts.", "host's_gap_eV": 3.47, "levels": {"(+2/+1)": {"r²SCAN's_level_as_percent_of_HSE06's_gap": 20, "G₀W₀'s_level_above_its_valence_band_eV": 0.56, "as_percent_of_its_gap": 16, "steps": [{"from_charge": 2, "to_charge": 1, "G₀W₀'s_level_with_the_atoms_held_eV": 0.76, "r²SCAN's_relaxation_energy_eV": 0.28, "change_in_a_larger_supercell_eV": 0.07}]}}}}, "HSE06": {"method": {"name": "HSE06 supercell at one k-point, with the atoms relaxed from where r²SCAN left them after a search in PBEsol, and corrected for its size, with r²SCAN's changes of energy in a larger supercell of 184 atoms", "program": "Our DFT code, after the semilocal runs in VASP 6.6.1, with our own scripts for the search, the relaxations and the size correction", "known_error": "As it's run here, against 33 measured levels of 4d and 5d metals on a site (21 in Si or Ge), this method was 0.12 eV off on average, or 10% of the gap (32% at worst), and mostly too high, where guessing mid-gap is 26% off. Any that it didn't find in the gap (6) count as at its edge. That passed our mark. The tests of the method as it's run here weren't blind: the calculation, and our rules for which values count, were refined after results on those cases had been seen, though nothing was fitted to them."}, "values": {"host_band_gap_eV": 3.14, "stable_charges": [2, 1, 0, -1, -2], "transition_levels": [{"charges": "+2/+1", "above_valence_band_eV": 0.38, "below_conduction_band_eV": 2.76}, {"charges": "+1/0", "above_valence_band_eV": 0.95, "below_conduction_band_eV": 2.19}, {"charges": "0/-1", "above_valence_band_eV": 1.48, "below_conduction_band_eV": 1.66}, {"charges": "-1/-2", "above_valence_band_eV": 2.56, "below_conduction_band_eV": 0.58}], "capture_of_a_carrier": {"charge_before": 0, "captures": "electron", "zero_phonon_line_eV": 1.66, "relaxation_energy_eV": 0.29, "mean_phonon_energy_meV": 84, "huang_rhys_factor": 3.4, "classical_barrier_to_nonradiative_capture_eV": 1.63, "emission_peak_if_radiative_eV": 1.37, "emission_width_at_300_K_eV": 0.38}}}, "DD-RSH-CAM": {"method": {"name": "DD-RSH-CAM supercell at one k-point, with the atoms relaxed from where r²SCAN left them after a search in PBEsol, and corrected for its size, with r²SCAN's changes of energy in a larger supercell of 184 atoms", "program": "Our DFT code, after the semilocal runs in VASP 6.6.1, with our own scripts for the search, the relaxations and the size correction", "known_error": "As it's run here, against 31 measured levels of 4d and 5d metals on a site (21 in Si or Ge), this method was 0.17 eV off on average, or 13% of the gap (32% at worst), and mostly too high, where guessing mid-gap is 25% off. Any that it didn't find in the gap (6) count as at its edge. That passed our mark. It gave no value for 2 more. The tests of the method as it's run here weren't blind: the calculation, and our rules for which values count, were refined after results on those cases had been seen, though nothing was fitted to them."}, "values": {"host_band_gap_eV": 3.34, "stable_charges": [2, 1, 0, -1, -2], "transition_levels": [{"charges": "+2/+1", "above_valence_band_eV": 0.52, "below_conduction_band_eV": 2.82}, {"charges": "+1/0", "above_valence_band_eV": 1.08, "below_conduction_band_eV": 2.26}, {"charges": "0/-1", "above_valence_band_eV": 1.6, "below_conduction_band_eV": 1.74}, {"charges": "-1/-2", "above_valence_band_eV": 2.72, "below_conduction_band_eV": 0.62}], "capture_of_a_carrier": {"charge_before": 0, "captures": "electron", "zero_phonon_line_eV": 1.74, "relaxation_energy_eV": 0.29, "mean_phonon_energy_meV": 84, "huang_rhys_factor": 3.5, "classical_barrier_to_nonradiative_capture_eV": 1.79, "emission_peak_if_radiative_eV": 1.45, "emission_width_at_300_K_eV": 0.38}}}}, "agreement": "The functionals r²SCAN, HSE06 and DD-RSH-CAM agree that this defect can turn positive (a donor level) or negative (an acceptor level), and that it is stable at a charge of +2, +1, 0, −1 and −2. A level counts here however deep it is, and needn't dope the crystal. Of the levels that can be compared, (+2/+1) differs most: r²SCAN, HSE06 and DD-RSH-CAM put it 20%, 12% and 16% of the way up their gaps, and differ by 8% of the gap. These results aren't independent: the hybrids start from r²SCAN's structures and spins, or from each other's, and try no other charge, and r²SCAN takes HSE06's band edges.", "formation_energy_from_the_elements_in_mid_gap": {"about": "The guest comes from its element at 0 K, and any atom that it replaces returns to its own, so no compound limits their chemical potentials. The Fermi level is in the middle of HSE06's gap, and each method has its own lowest charge there. The elements have r²SCAN's structures and magnetic orders in each method, but for weak moments and moves worth under 0.05 eV, and any change that r²SCAN found in a larger supercell is added in each. Unless it's noted otherwise, the r²SCAN and rev-vdW-DF2 values are VASP's, shifted by our DFT code's difference from it on single points in r²SCAN. The HSE06 value comes from the same code and supercells as its levels, with no dispersion forces. The rev-vdW-DF2 value comes from single points in VASP on r²SCAN's structures and spins, at each charge within 0.5 eV of the lowest in r²SCAN. HSE06's and rev-vdW-DF2's formation energies haven't been checked against measurements. The charge in mid-gap is 0 in r²SCAN, −1 in HSE06, 0 in rev-vdW-DF2. HSE06's value rests on elemental Pd, and a hybrid is poorly suited to a metal with partly filled d bands.", "r²SCAN": {"program": "VASP, shifted towards our DFT code", "charge": 0, "energy_eV": 5.58}, "HSE06": {"program": "our DFT code", "charge": -1, "energy_eV": 5.6, "by_charge_with_fermi_level_at_valence_band_top_eV": {"+2": 4.37, "+1": 4.75, "0": 5.69, "−1": 7.17, "−2": 9.73}}, "rev-vdW-DF2": {"program": "VASP, shifted towards our DFT code", "charge": 0, "energy_eV": 5.46}, "agreement": {"on_the_sign": "they agree", "spread_eV": 0.14, "spread_as_percent_of_the_mean_size": 3}}, "explaining_quantities": {"about": "These are for the first supercell, and the charges that came out stable, except those whose energy is only an estimate. Each functional relaxes from the last one's structure, and stops once it's predicted to gain under 8 meV more (16 in r²SCAN, after its first step), so distances may be a few hundredths of an Å off its own minimum, or still the last one's. One k-point can split bonds that should be equal, by as much as 6% for a soft centre in a narrow gap, and so a splitting of that size doesn't show a real distortion. A guest's move off its site may be false too. Orbitals are Kohn–Sham ones at the supercell's one k-point, which misses the band edges, and count from that functional's own valence-band top with no correction for the cell's charge, so they aren't transition levels. The nearest atoms needn't all be bonded.", "host_band_edges_on_r²SCAN's_structure_with_the_mean_potentials_aligned": {"r²SCAN": {"valence_band_top_eV": 0.0, "conduction_band_bottom_eV": 2.61}, "HSE06": {"valence_band_top_eV": -0.48, "conduction_band_bottom_eV": 2.66}}, "host_static_permittivity_in_r²SCAN_principal_values": [9.8, 9.8, 10.4], "r²SCAN": {"moments_and_shares": "within VASP's atomic spheres", "nearest_atoms_of_the_replaced_atom_Å": {"C": [1.89, 1.89, 1.89, 1.89]}, "by_charge": {"+2": {"nearest_atoms_Å": {"C": [2.01, 2.02, 2.02, 2.04]}, "guest_off_its_site_Å": 0.03, "largest_move_of_a_host_atom_Å": 0.15, "the_cell's_moment_μB": 0, "highest_filled_orbital": {"eV": -0.31, "percent_on_the_guest": 3}, "lowest_empty_orbital": {"eV": 0.64, "percent_on_the_guest": 45}}, "+1": {"nearest_atoms_Å": {"C": [2.03, 2.04, 2.05, 2.05]}, "guest_off_its_site_Å": 0.03, "largest_move_of_a_host_atom_Å": 0.2, "the_cell's_moment_μB": 1, "moment_on_the_guest_μB": 0.29, "highest_filled_orbital": {"eV": 0.52, "percent_on_the_guest": 44}, "lowest_empty_orbital": {"eV": 0.89, "percent_on_the_guest": 45}}, "0": {"nearest_atoms_Å": {"C": [2.05, 2.05, 2.08, 2.1]}, "guest_off_its_site_Å": 0.01, "largest_move_of_a_host_atom_Å": 0.19, "the_cell's_moment_μB": 2, "moment_on_the_guest_μB": 0.6, "highest_filled_orbital": {"eV": 0.8, "percent_on_the_guest": 44}, "lowest_empty_orbital": {"eV": 1.13, "percent_on_the_guest": 46}}, "-1": {"nearest_atoms_Å": {"C": [2.09, 2.09, 2.09, 2.1]}, "guest_off_its_site_Å": 0.01, "largest_move_of_a_host_atom_Å": 0.21, "the_cell's_moment_μB": 3, "moment_on_the_guest_μB": 0.97, "highest_filled_orbital": {"eV": 1.09, "percent_on_the_guest": 45}, "lowest_empty_orbital": {"eV": 1.84, "percent_on_the_guest": 52}}, "-2": {"nearest_atoms_Å": {"C": [2.1, 2.1, 2.1, 2.13]}, "guest_off_its_site_Å": 0.03, "largest_move_of_a_host_atom_Å": 0.25, "the_cell's_moment_μB": 2, "moment_on_the_guest_μB": 0.71, "highest_filled_orbital": {"eV": 1.76, "percent_on_the_guest": 52}, "lowest_empty_orbital": {"eV": 2.08, "percent_on_the_guest": 55}}}}, "HSE06": {"moments_and_shares": "Hirshfeld's and Voronoi's, in our DFT code", "nearest_atoms_of_the_replaced_atom_Å": {"C": [1.89, 1.89, 1.89, 1.89]}, "by_charge": {"+2": {"nearest_atoms_Å": {"C": [2.0, 2.0, 2.01, 2.02]}, "guest_off_its_site_Å": 0.03, "largest_move_of_a_host_atom_Å": 0.14, "the_cell's_moment_μB": 0, "highest_filled_orbital": {"eV": -0.32, "percent_on_the_guest": 1}, "lowest_empty_orbital": {"eV": 1.2, "percent_on_the_guest": 24}}, "+1": {"nearest_atoms_Å": {"C": [2.02, 2.02, 2.04, 2.04]}, "guest_off_its_site_Å": 0.04, "largest_move_of_a_host_atom_Å": 0.2, "the_cell's_moment_μB": 1, "moment_on_the_guest_μB": 0.28, "highest_filled_orbital": {"eV": 0.4, "percent_on_the_guest": 22}, "lowest_empty_orbital": {"eV": 1.47, "percent_on_the_guest": 26}}, "0": {"nearest_atoms_Å": {"C": [2.03, 2.03, 2.07, 2.09]}, "guest_off_its_site_Å": 0.02, "largest_move_of_a_host_atom_Å": 0.19, "the_cell's_moment_μB": 2, "moment_on_the_guest_μB": 0.61, "highest_filled_orbital": {"eV": 0.71, "percent_on_the_guest": 23}, "lowest_empty_orbital": {"eV": 1.75, "percent_on_the_guest": 28}}, "-1": {"nearest_atoms_Å": {"C": [2.07, 2.08, 2.08, 2.09]}, "guest_off_its_site_Å": 0.01, "largest_move_of_a_host_atom_Å": 0.2, "the_cell's_moment_μB": 3, "moment_on_the_guest_μB": 1.02, "highest_filled_orbital": {"eV": 0.99, "percent_on_the_guest": 24}, "lowest_empty_orbital": {"eV": 2.44, "percent_on_the_guest": 28}}, "-2": {"nearest_atoms_Å": {"C": [2.09, 2.09, 2.09, 2.13]}, "guest_off_its_site_Å": 0.03, "largest_move_of_a_host_atom_Å": 0.25, "the_cell's_moment_μB": 2, "moment_on_the_guest_μB": 0.78, "highest_filled_orbital": {"eV": 1.69, "percent_on_the_guest": 27}, "lowest_empty_orbital": {"eV": 2.73, "percent_on_the_guest": 31}}}}, "DD-RSH-CAM": {"moments_and_shares": "Hirshfeld's and Voronoi's, in our DFT code", "nearest_atoms_of_the_replaced_atom_Å": {"C": [1.89, 1.89, 1.89, 1.89]}, "by_charge": {"+2": {"nearest_atoms_Å": {"C": [2.0, 2.01, 2.01, 2.03]}, "guest_off_its_site_Å": 0.03, "largest_move_of_a_host_atom_Å": 0.15, "the_cell's_moment_μB": 0, "highest_filled_orbital": {"eV": -0.33, "percent_on_the_guest": 1}, "lowest_empty_orbital": {"eV": 1.52, "percent_on_the_guest": 24}}, "+1": {"nearest_atoms_Å": {"C": [2.02, 2.02, 2.04, 2.05]}, "guest_off_its_site_Å": 0.04, "largest_move_of_a_host_atom_Å": 0.21, "the_cell's_moment_μB": 1, "moment_on_the_guest_μB": 0.28, "highest_filled_orbital": {"eV": 0.37, "percent_on_the_guest": 20}, "lowest_empty_orbital": {"eV": 1.77, "percent_on_the_guest": 25}}, "0": {"nearest_atoms_Å": {"C": [2.03, 2.03, 2.07, 2.09]}, "guest_off_its_site_Å": 0.02, "largest_move_of_a_host_atom_Å": 0.19, "the_cell's_moment_μB": 2, "moment_on_the_guest_μB": 0.62, "highest_filled_orbital": {"eV": 0.68, "percent_on_the_guest": 21}, "lowest_empty_orbital": {"eV": 2.05, "percent_on_the_guest": 26}}, "-1": {"nearest_atoms_Å": {"C": [2.08, 2.08, 2.08, 2.09]}, "guest_off_its_site_Å": 0.01, "largest_move_of_a_host_atom_Å": 0.2, "the_cell's_moment_μB": 3, "moment_on_the_guest_μB": 1.06, "highest_filled_orbital": {"eV": 0.93, "percent_on_the_guest": 21}, "lowest_empty_orbital": {"eV": 2.77, "percent_on_the_guest": 27}}, "-2": {"nearest_atoms_Å": {"C": [2.09, 2.09, 2.09, 2.13]}, "guest_off_its_site_Å": 0.03, "largest_move_of_a_host_atom_Å": 0.26, "the_cell's_moment_μB": 2, "moment_on_the_guest_μB": 0.83, "highest_filled_orbital": {"eV": 1.67, "percent_on_the_guest": 25}, "lowest_empty_orbital": {"eV": 3.09, "percent_on_the_guest": 30}}}}}, "structure": {"host": {"relaxed_in": "r²SCAN", "relaxed_by": "our DFT code", "cell": {"a": 3.078, "c": 10.077}, "sites": [["Si", "2a", 0, 0, 0], ["Si", "2b", "1/3", "2/3", 0.2501], ["C", "2a", 0, 0, 0.1874], ["C", "2b", "1/3", "2/3", 0.4381]], "starting_structure": "a calculated one from the Alexandria database"}, "defect_in_r²SCAN": {"supercell_vectors_Å": [[0.0, 0.0, 10.077], [9.233, 5.331, 0.0], [0.0, 10.662, 0.0]], "the_16_nearest_atoms_from_the_guest_by_charge_Å": {"+2": [["C", 1.65, 0.95, -0.65], ["C", 0.02, -1.91, -0.66], ["C", -1.65, 0.97, -0.66], ["C", 0.02, 0.01, 2.04], ["Si", -3.11, -0.02, 0.04], ["Si", -1.57, -2.69, 0.04], ["Si", -1.53, 0.9, -2.56], ["Si", 0.02, -1.78, -2.56], ["Si", 1.55, 0.89, -2.56], ["Si", -1.52, 2.73, 0.04], ["Si", 1.6, -2.69, 0.04], ["Si", -1.57, 0.92, 2.55], ["Si", 1.55, 2.72, 0.04], ["Si", 0.02, -1.82, 2.55], ["Si", 3.14, -0.02, 0.04], ["Si", 1.6, 0.92, 2.55]], "+1": [["C", -0.04, -1.93, -0.65], ["C", -1.68, 0.94, -0.66], ["C", 1.66, 0.97, -0.72], ["C", -0.06, -0.05, 2.05], ["Si", 1.53, 0.88, 2.53], ["Si", 3.09, -0.02, 0.01], ["Si", 1.52, 2.69, 0.0], ["Si", 1.54, -2.7, 0.03], ["Si", -1.56, 2.69, 0.03], ["Si", -0.02, -1.79, -2.55], ["Si", 1.53, 0.89, -2.57], ["Si", -1.56, 0.88, -2.55], ["Si", -3.14, -0.03, 0.03], ["Si", -1.61, 0.88, 2.55], ["Si", -1.6, -2.71, 0.03], ["Si", -0.04, -1.84, 2.55]], "0": [["C", -0.04, -1.93, -0.67], ["C", -1.67, 0.94, -0.71], ["C", 1.69, 0.99, -0.68], ["C", 0.02, -0.02, 2.1], ["Si", -1.54, 2.68, 0.01], ["Si", 1.55, -2.68, 0.03], ["Si", -0.01, -1.79, -2.53], ["Si", 1.56, 0.9, -2.52], ["Si", -3.1, -0.02, 0.01], ["Si", 3.1, 0.0, 0.02], ["Si", -1.54, 0.88, 2.55], ["Si", -1.55, 0.89, -2.55], ["Si", 1.56, 2.69, 0.02], ["Si", -1.57, -2.7, 0.02], ["Si", 1.56, 0.89, 2.56], ["Si", 0.0, -1.8, 2.56]], "-1": [["C", 1.71, 0.99, -0.69], ["C", 0.0, -1.97, -0.69], ["C", -1.71, 0.99, -0.69], ["C", 0.0, 0.0, 2.1], ["Si", 0.0, -1.79, -2.52], ["Si", -1.55, 0.9, -2.52], ["Si", -3.09, 0.01, 0.0], ["Si", -1.54, -2.68, 0.01], ["Si", 1.56, 0.9, -2.52], ["Si", 1.56, 2.68, 0.01], ["Si", -1.55, 2.68, 0.0], ["Si", 3.1, 0.01, 0.0], ["Si", 1.54, -2.69, 0.0], ["Si", -1.54, 0.89, 2.55], ["Si", 0.0, -1.78, 2.55], ["Si", 1.55, 0.89, 2.55]], "-2": [["C", -1.71, 0.98, -0.74], ["C", 0.0, -1.97, -0.74], ["C", 1.72, 0.99, -0.69], ["C", 0.05, 0.03, 2.13], ["Si", -3.07, 0.02, -0.03], ["Si", -1.54, 2.66, -0.02], ["Si", -1.52, -2.67, -0.02], ["Si", -1.49, 0.9, 2.53], ["Si", 0.03, -1.74, 2.53], ["Si", 1.54, -2.66, -0.02], ["Si", 1.56, 0.9, -2.51], ["Si", 0.01, -1.78, -2.53], ["Si", -1.54, 0.9, -2.53], ["Si", 1.57, 2.67, 0.0], ["Si", 3.1, 0.02, 0.0], ["Si", 1.56, 0.9, 2.55]]}}}, "notes": {"on all the methods": ["Charges from +2 to −4 were calculated, in a supercell of 96 atoms whose images lie 10.1 Å apart. There, at one mean-value k-point, away from Γ, VASP relaxed 78 defect structures with PBEsol, and then, with r²SCAN, the best at each charge that the defect held. A relaxation stops, often at its first step in the second functional, once it is predicted to gain under 4 meV more in the first or 8 meV in the second (16 after its first step), and that gain is counted. One that runs out of steps may have up to 50 meV left. The size correction (after Kumagai and Oba) uses a static permittivity of 9.8 to 10.4 by axis. Of the structures in PBEsol, 24 began from random distortions on the reported site, at charges of +2, +1, 0, −1, −2 and −3. Where PBEsol left other forms near the best there, the lowest few were relaxed in r²SCAN too. That stage found no clearly lower state that is counted. Each of two sites of Si had its own search through the charges. The numbers here are for the site Si2, on which the defect costs least in r²SCAN, to within 0.05 eV, at a charge of 0.", "The levels on the other site are only for information, and are from r²SCAN's energies in the first supercell, counted from HSE06's valence-band top. On Si1 it costs 0.07 eV more in mid-gap, and has (+2/+1) at 0.53 eV; (+1/0) at 1.16 eV; (0/−1) at 1.78 eV; (−1/−2) at 2.74 eV.", "Only the nearest neighbours are listed, so longer bonds may be left out.", "An element's sites are numbered in the order in which the structure lists them.", "Every value leaves out spin–orbit coupling, which in r²SCAN hardly changes the host's gap.", "The host was relaxed with its symmetry kept. On a coarser k-mesh that both codes took, VASP's gap with the supercell's PAW files differs from our DFT code's in HSE06 by +0.004 eV (+0.1%), and in DD-RSH-CAM by +0.027 eV (+0.8%).", "DD-RSH-CAM's share of exact exchange comes from the electronic permittivity in r²SCAN, and wasn't made self-consistent. Fitted to the screening in the random-phase approximation on r²SCAN's bands, its inverse range is 1.45 Å⁻¹.", "The search can still miss a lower structure. In 91 settled defects of a random sample, twelve further random starting structures at each charge that they held lowered the least energy at some Fermi level by over 0.1 eV in 11, in r²SCAN's first supercell. The median of those falls was 0.4 eV (17% of the gap), and the largest 1.9 eV. Counting unstable charges too, 27 of 424 states fell by over 0.1 eV. This record's values include no such further random structures.", "To scale any error here, 0.1 eV is 3.2% of this crystal's gap in HSE06. The tests and other runs of ours that the methods' notes cite mostly used earlier builds of the programs."], "on r²SCAN": ["Aligned by the mean electrostatic potential, HSE06's valence-band top lies 0.48 eV below r²SCAN's, and its conduction-band bottom 0.05 eV above r²SCAN's, whose gap is 2.61 eV with the supercell's settings. Unless it is said below, a deep level stays put while those edges move, so its depth changes by that edge's shift.", "With r²SCAN, VASP also relaxed the states that are stable or nearly so in a larger supercell, of 184 atoms whose images lie 13.0 Å apart, and corrected them likewise. That changed their energies by −0.10 eV at +2, −0.03 eV at +1, 0.00 eV at 0, −0.05 eV at −1, −0.06 eV at −2 and −0.07 eV at −3. The results include those changes, while the structures and the relaxation that follows a capture are the first cell's. Any other charge takes the change of the nearest one that was repeated. Counting from the valence-band top, the first cell alone gave (+2/+1) at 0.55 eV; (+1/0) at 1.15 eV; (0/−1) at 1.74 eV; (−1/−2) at 2.76 eV.", "At a charge of −2, with two unpaired electrons and 53% of the atoms' spin on one Pd, it has 4 C at 2.10 to 2.13 Å, where Si had 4 C at 1.89 Å. At a charge of −1, with three unpaired electrons and 49% of the atoms' spin on one Pd, it has 4 C at 2.09 Å, where Si had 4 C at 1.89 Å. At a charge of 0, with two unpaired electrons and 46% of the atoms' spin on one Pd, it has 4 C at 2.05 to 2.10 Å, where Si had 4 C at 1.89 Å. At a charge of +1, with one unpaired electron and 67% of the atoms' spin on one Pd and one C, it has 4 C at 2.04 Å, where Si had 4 C at 1.89 Å. At a charge of +2, it has 4 C at 2.02 Å, where Si had 4 C at 1.89 Å.", "At a charge of −1 the defect can capture a hole from the valence-band top, which frees 1.70 eV. The atoms then move, by 0.6 amu^½ Å in mass-weighted distance, and give 0.24 eV to phonons, so the emission peaks at 1.45 eV. Of that relaxation, 0.10 eV is the correction for the cell's size, mostly for the ions' polarisation beyond it. The motion and its forces are only those within the cell. By the forces that set off that motion, the phonons' mean energy is 81 meV, and so the Huang–Rhys factor is 3.0. That makes the band 0.33 eV wide at half its height in the cold, and 0.35 eV at 300 K. The two states' parabolas cross 2.2 eV up, which is the classical barrier to capture without light. Any error in HSE06's gap passes into these energies. Stiff modes rule the phonons' mean energy, so the Huang–Rhys factor is a lower bound. This isn't the light of a transition within Pd's own d or f shells, which wasn't calculated. In our tests of an earlier version of this method in GaN, emission peaks were 0.15 to 0.9 eV too low, or 4 to 26% of its gap.", "Where Pd has a partly filled d or f shell, its levels are less sure, since r²SCAN misplaces such a shell.", "The size correction reaches 3.0 eV in the first supercell, so the energy at a charge of −3 and −4 is less sure. HSE06 often makes so wide a gap too narrow, by a few tenths of an eV or, in the widest, by over 2 eV, so levels may lie further from one edge or both than is given, and one just inside the true gap may be missed. The edges' error also passes into the formation energies of charged states, and of those with a shallow or localised carrier.", "The chemical potentials rest on energies at 0 K in r²SCAN, by our DFT code, of the elements, the host and any competing phases, each relaxed within its symmetry and searched for lower magnetic states in small cells. Those phases were picked from lists of known and predicted crystals by earlier calculations and learned potentials' estimates, so one may have been missed. Unmeasured cells that seem to be only the host with a little of the guest weren't counted."], "on HSE06": ["Our DFT code then relaxed the perfect cell and seven of the defect's structures in HSE06, on the same lattice. The perfect cell's atoms hardly moved. The valence-band top and the gap of 3.14 eV are HSE06's by our DFT code for the crystal's own cell, whose atoms were relaxed likewise, but on a k-mesh and with its symmetry kept. That hardly changed the gap.", "At each structure's end our DFT code searched for a lower electronic state, with the net spin free. The atoms were held in that search, so it can miss a state that is lower only once they have moved. For the states that count it found none more than 0.03 eV lower.", "With r²SCAN, VASP also relaxed the states that are stable or nearly so in a larger supercell, of 184 atoms whose images lie 13.0 Å apart, and corrected them likewise. That changed their energies by −0.10 eV at +2, −0.03 eV at +1, 0.00 eV at 0, −0.05 eV at −1, −0.06 eV at −2 and −0.07 eV at −3. HSE06 wasn't run in that cell, and its energies at those charges are given the same changes. Any other charge takes the change of the nearest one that was repeated.", "As the Fermi level rises through the gap, the defect's charge goes from +2 to +1, then 0, then −1, then −2. (+2/+1) lies 0.38 eV above the valence-band top and 2.76 eV below the conduction-band bottom. (+1/0) lies 0.95 eV above the valence-band top and 2.19 eV below the conduction-band bottom. (0/−1) lies 1.48 eV above the valence-band top and 1.66 eV below the conduction-band bottom. (−1/−2) lies 2.56 eV above the valence-band top and 0.58 eV below the conduction-band bottom.", "Counting from the valence-band top, the study from r²SCAN's energies, in the same gap, has (+2/+1) at 0.62 eV; (+1/0) at 1.17 eV; (0/−1) at 1.70 eV; (−1/−2) at 2.75 eV.", "At a charge of −2, with two unpaired electrons and 39% of the atoms' spin on one Pd, it has 4 C at 2.09 to 2.13 Å, where Si had 4 C at 1.89 Å. At a charge of −1, with three unpaired electrons and 34% of the atoms' spin on one Pd, it has 4 C at 2.08 Å, where Si had 4 C at 1.89 Å. At a charge of 0, with two unpaired electrons and 56% of the atoms' spin on one Pd and two C, it has 4 C at 2.03 to 2.09 Å, where Si had 4 C at 1.89 Å. At a charge of +1, with one unpaired electron and 53% of the atoms' spin on one Pd and one C, it has 4 C at 2.03 Å, where Si had 4 C at 1.89 Å. At a charge of +2, it has 4 C at 2.00 to 2.02 Å, where Si had 4 C at 1.89 Å.", "The defect's own relaxation in HSE06 gained 0.01 eV at +2, 0.01 eV at +1, 0.01 eV at 0, 0.01 eV at −1, 0.01 eV at −2, 0.00 eV at −3 and 0.00 eV at −4.", "At a charge of 0 the defect can capture an electron from the conduction-band bottom, which frees 1.66 eV. The atoms then move, by 0.6 amu^½ Å in mass-weighted distance, and give 0.29 eV to phonons, so the emission peaks at 1.37 eV. Of that relaxation, 0.10 eV is the correction for the cell's size, mostly for the ions' polarisation beyond it. The motion and its forces are only those within the cell. By the forces that set off that motion, the phonons' mean energy is 84 meV, and so the Huang–Rhys factor is 3.4. That makes the band 0.37 eV wide at half its height in the cold, and 0.38 eV at 300 K. The two states' parabolas cross 1.6 eV up, which is the classical barrier to capture without light. Any error in HSE06's gap passes into these energies. Stiff modes rule the phonons' mean energy, so the Huang–Rhys factor is a lower bound. This isn't the light of a transition within Pd's own d or f shells, which wasn't calculated. This hybrid's light, as it's calculated here, wasn't checked against measurement.", "Where Pd has a partly filled d or f shell, its levels are less sure, since its starting structures and spins come from semilocal functionals, and a hybrid too can misplace such a shell.", "HSE06 often makes so wide a gap too narrow, by a few tenths of an eV or, in the widest, by over 2 eV, so levels may lie further from one edge or both than is given, and one just inside the true gap may be missed."], "on DD-RSH-CAM": ["Our DFT code then relaxed the perfect cell and seven of the defect's structures in DD-RSH-CAM, on the same lattice. The perfect cell's atoms hardly moved. The valence-band top and the gap of 3.34 eV are DD-RSH-CAM's by our DFT code for the crystal's own cell, whose atoms were relaxed likewise, but on a k-mesh and with its symmetry kept. That hardly changed the gap. DD-RSH-CAM's share of exact exchange falls from 100% at short range to 15% at long range, which is the inverse of the crystal's electronic permittivity, and is half way between at 0.3 Å.", "At each structure's end our DFT code searched for a lower electronic state, with the net spin free. The atoms were held in that search, so it can miss a state that is lower only once they have moved. For the states that count it found none more than 0.03 eV lower.", "With r²SCAN, VASP also relaxed the states that are stable or nearly so in a larger supercell, of 184 atoms whose images lie 13.0 Å apart, and corrected them likewise. That changed their energies by −0.10 eV at +2, −0.03 eV at +1, 0.00 eV at 0, −0.05 eV at −1, −0.06 eV at −2 and −0.07 eV at −3. DD-RSH-CAM wasn't run in that cell, and its energies at those charges are given the same changes. Any other charge takes the change of the nearest one that was repeated.", "As the Fermi level rises through the gap, the defect's charge goes from +2 to +1, then 0, then −1, then −2. (+2/+1) lies 0.52 eV above the valence-band top and 2.82 eV below the conduction-band bottom. (+1/0) lies 1.08 eV above the valence-band top and 2.26 eV below the conduction-band bottom. (0/−1) lies 1.60 eV above the valence-band top and 1.74 eV below the conduction-band bottom. (−1/−2) lies 2.72 eV above the valence-band top and 0.62 eV below the conduction-band bottom.", "Counting from the valence-band top, the study from r²SCAN's energies, in HSE06's gap of 3.1 eV, has (+2/+1) at 0.62 eV; (+1/0) at 1.17 eV; (0/−1) at 1.70 eV; (−1/−2) at 2.75 eV. That puts (+2/+1) 2.51 eV, (+1/0) 1.96 eV, (0/−1) 1.44 eV and (−1/−2) 0.39 eV below HSE06's conduction-band bottom.", "At a charge of −2, with two unpaired electrons and 42% of the atoms' spin on one Pd, it has 4 C at 2.09 to 2.13 Å, where Si had 4 C at 1.89 Å. At a charge of −1, with three unpaired electrons and 35% of the atoms' spin on one Pd, it has 4 C at 2.08 Å, where Si had 4 C at 1.89 Å. At a charge of 0, with two unpaired electrons and 57% of the atoms' spin on one Pd and two C, it has 4 C at 2.03 to 2.09 Å, where Si had 4 C at 1.89 Å. At a charge of +1, with one unpaired electron and 54% of the atoms' spin on one Pd and one C, it has 4 C at 2.02 to 2.05 Å, where Si had 4 C at 1.89 Å. At a charge of +2, it has 4 C at 2.00 to 2.03 Å, where Si had 4 C at 1.89 Å.", "The defect's own relaxation in DD-RSH-CAM gained 0.01 eV at +2, 0.01 eV at +1, 0.02 eV at 0, 0.01 eV at −1, 0.02 eV at −2, 0.00 eV at −3 and 0.00 eV at −4.", "At a charge of 0 the defect can capture an electron from the conduction-band bottom, which frees 1.74 eV. The atoms then move, by 0.6 amu^½ Å in mass-weighted distance, and give 0.29 eV to phonons, so the emission peaks at 1.45 eV. Of that relaxation, 0.09 eV is the correction for the cell's size, mostly for the ions' polarisation beyond it. The motion and its forces are only those within the cell. By the forces that set off that motion, the phonons' mean energy is 84 meV, and so the Huang–Rhys factor is 3.5. That makes the band 0.37 eV wide at half its height in the cold, and 0.38 eV at 300 K. The two states' parabolas cross 1.8 eV up, which is the classical barrier to capture without light. Any error in DD-RSH-CAM's gap passes into these energies. Stiff modes rule the phonons' mean energy, so the Huang–Rhys factor is a lower bound. This isn't the light of a transition within Pd's own d or f shells, which wasn't calculated. This hybrid's light, as it's calculated here, wasn't checked against measurement.", "Where Pd has a partly filled d or f shell, its levels are less sure, since its starting structures and spins come from semilocal functionals, and a hybrid too can misplace such a shell."]}, "run_times": ["HSE06 single point, with a search for lower states, in our DFT code (96 atoms): 147 s on 8 vCPUs (AMD EPYC).", "HSE06 relaxation, with a search for lower states, in our DFT code (96 atoms): 65 s on 8 vCPUs (AMD EPYC).", "HSE06 band edges of the host in our DFT code, 2 runs (8 atoms): 6 to 9 s each on 16 vCPUs (AMD EPYC).", "HSE06 relaxation of the host's own cell in our DFT code (8 atoms): 11 s on 8 vCPUs (AMD EPYC).", "HSE06 relaxation, with a search for lower states, in our DFT code, 7 runs (96 atoms): 12 to 35 s each on one H200.", "DD-RSH-CAM single point, with a search for lower states, in our DFT code (96 atoms): 237 s on 8 vCPUs (AMD EPYC).", "DD-RSH-CAM relaxation, with a search for lower states, in our DFT code (96 atoms): 75 s on 8 vCPUs (AMD EPYC).", "DD-RSH-CAM band edges of the host in our DFT code, 2 runs (8 atoms): 7 to 9 s each on 16 vCPUs (AMD EPYC).", "DD-RSH-CAM relaxation of the host's own cell in our DFT code (8 atoms): 19 s on 8 vCPUs (AMD EPYC).", "DD-RSH-CAM relaxation, with a search for lower states, in our DFT code, 7 runs (96 atoms): 28 to 46 s each on one H200.", "HSE06 single point, with a search for lower states, in our DFT code (96 atoms): 12 s on one H200.", "DD-RSH-CAM single point, with a search for lower states, in our DFT code (96 atoms): 26 s on one H200.", "HSE06 single point of a reference in our DFT code, 2 runs (1 to 2 atoms): 7 to 27 s each on 8 vCPUs (AMD EPYC).", "r²SCAN single point, with a search for lower states, in our DFT code, 6 runs (96 atoms): 39 to 149 s each on 8 vCPUs (AMD EPYC, Intel Xeon).", "r²SCAN single point of a reference in our DFT code, 2 runs (1 to 2 atoms): 2 to 3 s each on 8 vCPUs (AMD EPYC).", "G₀W₀ of the host in our DFT code (8 atoms): 7 s on 16 vCPUs (AMD EPYC).", "G₀W₀ of a doped supercell in our DFT code (96 atoms): 94 s on 16 vCPUs (AMD EPYC)."]}